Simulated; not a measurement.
{"formula": "MnIr3", "space_group": "P6_3/mmc", "property": "magnetic ground state among collinear orders", "method": {"name": "r²SCAN", "program": "dft", "known_error": "On metals of V to Ni other than oxides and halides in our tests, it told rightly whether a magnet has a net moment or is an antiferromagnet in 82 of 96, made strong magnets' net moments 14% too large on average, and gave moments to 13 of 22 that have no magnetic order. Its competing phases and elements may have used any of our builds. Put on one zero, their energies agreed within 0.13 meV per atom in nine of ten, but about one magnetic run in fifty ended in another state."}, "notes": ["The moments are spins alone, and a site's is that within a sphere whose radius is about 0.4 of its atom's shortest bond.", "The values with spin–orbit coupling rest on a further run, with no atom moved and the spins started along c. All the others leave it out.", "Plain r²SCAN's moments in the antiferromagnetic metals that we tested were about right where the measured ones are large, but 1 to 2 μB too high where those are about 2 μB or less. Plain r²SCAN also gives moments, small or large, to many metals that have no magnetic order."], "caution": "Some of these results are doubtful; see the notes after them.", "values": {"magnetic_order": "antiferromagnetic", "kind_of_order_is_decided_in_this_method": true, "net_moment_μB_per_formula_unit": 0.0, "site_moments_μB": {"Mn": [3.32, -3.32], "Ir": [0.2, -0.2, 0.14, -0.14]}, "with_spin_orbit": {"sizes_of_spin_moments_μB": {"Mn": 3.32, "Ir": 0.15}}, "without_it_on_the_same_k_points": {"sizes_of_spin_moments_μB": {"Mn": 3.32, "Ir": 0.16}}, "list_of_orders": [{"order": "the ground state's order (spins opposed in 1/3 of the Mn–Mn pairs at 3.82 Å and 2/3 at 6.66 Å)", "energy_meV_per_magnetic_atom": -94}, {"order": "spins opposed in 1/3 of the Mn–Mn pairs at 3.82 Å and all at 6.66 Å", "energy_meV_per_magnetic_atom": -90}, {"order": "spins opposed in 2/3 of the Mn–Mn pairs at 3.82 Å and none at 6.66 Å", "energy_meV_per_magnetic_atom": -82}, {"order": "spins opposed in 2/3 of the Mn–Mn pairs at 3.82 Å and 1/3 at 6.66 Å", "energy_meV_per_magnetic_atom": -75}, {"order": "spins opposed in all of the Mn–Mn pairs at 3.82 Å and all at 6.66 Å", "energy_meV_per_magnetic_atom": -1.8}, {"order": "parallel spins", "energy_meV_per_magnetic_atom": 0}]}, "structure": {"cell": {"a": 5.441, "c": 4.333}, "sites": [["Mn", "2c", "1/3", "2/3", 0.25], ["Ir", "6h", 0.8317, 0.6634, 0.25]], "relaxed_in": "r²SCAN", "starting_structure": "a calculated one from the Materials Project"}, "ground_state": {"method": "r²SCAN", "program": "dft", "energy_above_hull_meV_per_atom": 54}, "notes_on_the_results": {"notes": ["By their coarse meshes of k-points, the list's energies can be several meV off.", "Another structure of this formula, one built by analogy with a form of FeIr₃, in space group I4/mmm, lies 38 meV per atom below the crystal.", "Spins are opposed in 1/3 of the Mn–Mn pairs at 3.82 Å and in none at 4.33 Å. The spins form (110) layers 2.7 Å apart, two up and two down.", "This is the lowest state found from eight collinear starts. The list's distances and energies, per Mn, are from rougher runs with fewer k-points, on the structure relaxed from parallel spins. With the two compared states relaxed and with the full k-points, this state lies 98 meV per Mn below parallel spins. The list leaves out further states, from +1.0 up.", "In its magnetic order, a distortion shifts atoms by up to 0.03 Å, which is averaged out in the structure that is given."]}}